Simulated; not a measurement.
{"formula": "Pd2ZrAl", "space_group": "Fm-3m", "property": "vacancy", "of": {"defect": "Pd vacancy", "charge": 0}, "method": {"name": "r²SCAN supercell, relaxed in a fixed cell", "program": "dft", "known_error": "In 25 pure metals the vacancy's energy was 0.3 eV from the measured one on average and up to 1.1 eV off; no alloy or metallic compound was checked, and of magnetic compounds only two oxides, whose O vacancies were 0.3 and 0.9 eV too high."}, "notes": ["It is in a supercell of 64 atoms that repeats every 11.1 Å.", "In the compound the chemical potential of Pd is at most its element's, and wherever it is lower, the vacancy costs less by as much.", "The remaining notes are on the crystal's structure and ground state.", "A real form can lie above another if it is made at high pressure or temperature. DFT can also misrank two forms, as r²SCAN puts rutile above anatase, and hcp Co above bcc."], "caution": "The crystal's structure or ground state is in some doubt; see the notes after the results.", "values": {"formation_energy_with_its_atom_put_in_its_element_eV": 1.21, "the_same_with_no_atom_moved_eV": 1.84, "element_as": "fcc Pd (space group Fm-3m, ferromagnetic in r²SCAN, unlike the real metal; the moments lower that metal by about 10 meV per Pd atom)", "change_of_net_moment_muB": 0.0}, "structure": {"cell": {"a": 6.423}, "sites": [["Pd", "8c", 0.25, 0.25, 0.25], ["Zr", "4a", 0, 0, 0], ["Al", "4b", 0.5, 0.5, 0.5]], "relaxed_in": "r²SCAN", "starting_structure": "a calculated one from the Materials Project"}, "ground_state": {"method": "r²SCAN", "program": "dft", "energy_above_hull_meV_per_atom": 27, "magnetic_order": "none"}, "notes_on_the_results": {"notes": ["Relaxing moves the nearest atoms: 4 Zr by 0.73 Å inwards; 4 Al by 0.16 Å outwards; 6 Pd by 0.26 Å outwards. The distances that shorten by 0.4 Å or more, to under 3.6 Å, are 6 Zr–Zr from 4.54 to 3.35 Å.", "One Pd lies 7.2 Å away, about as far as the supercell reaches, yet its bond to one Pd, which is 4.5 Å from the defect, goes from 3.21 to 3.34 Å. So the distortion may be that of the defect and its copies together, and a lone one's may differ. A learned potential (PET-OMat) gave DFT its first guess. It finds the crystal itself ready to distort, which may be its own error, so it didn't look for other minima, and one may be lower. Also relaxed: the same site from the undistorted crystal, 0.23 eV higher (its largest move is Zr's 0.23 Å). That comparison is only on the relaxation's coarser k-points.", "The remaining notes are on the crystal's structure and ground state.", "The crystal lies 27 meV per atom above another structure of this formula, one from OQMD in space group P6_3/mmc."]}, "run_times": {"this_property": ["The learned potential PET-OMat, relaxations of a supercell with a vacancy (63 atoms, 1 defect position): 28 s on 16 vCPUs (Intel Xeon).", "r²SCAN relaxation in a fixed cell, 2 runs (3×3×3 k-mesh): 25 s (63 atoms, 4 steps) and 43 s (64 atoms, 5 steps) on 16 vCPUs.", "r²SCAN relaxation in a fixed cell (63 atoms, 3×3×3 k-mesh, 5 steps): 4 s on one H100 GPU.", "r²SCAN single point, 7 runs: from 4 s (4 atoms, 432 k-points) to 11 min (63 atoms, 3×3×3 k-mesh, spin-polarised) on 4 vCPUs, summing to 19 min.", "r²SCAN single point (63 atoms, 6×6×6 k-mesh): 5 s on one H100 GPU.", "Together these used 1.7 vCPU-hours and 9 s of an H100.", "Its runs, timed or not, include those on the perfect crystal, but not any shared ones behind its element's energy."]}}